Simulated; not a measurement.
{"formula": "Ta5NiRu6", "space_group": "Immm", "property": "Mössbauer parameters", "of": {"nucleus": "99Ru"}, "method": {"name": "r²SCAN", "program": "dft", "known_error": "In our tests its isomer shifts missed 11 measured ones by 0.06 mm/s on average, of a range of 1.9."}, "notes": ["The parameters are for atoms at rest. Velocities are for the γ ray of 89.4 keV. The coupling is eQVzz, for the excited level's tabulated quadrupole moment Q of +231 mb (Stone, IAEA, INDC(NDS)-0833, 2021). A site's number counts its element's sites in the structure's order.", "The isomer shift is against Ru metal, from the density at the nucleus by a straight line that is fitted to the measured shifts of 11 sites. Four of those are complex ions, which we calculated in salts of our own choice. We haven't compared this nucleus's calculated couplings with measured ones.", "Spin–orbit coupling is left out, which can move the gradients at and beside Ta. In our tests it moved some heavy elements' by next to nothing, and Bi's in Bi₂Se₃ by over half."], "structure": {"cell": {"a": 4.295, "b": 6.611, "c": 12.853}, "sites": [["Ta", "2a", 0, 0, 0], ["Ta", "4i", 0, 0, 0.3546], ["Ta", "4j", 0.5, 0, 0.176], ["Ni", "2d", 0.5, 0, 0.5], ["Ru", "4h", 0, 0.2709, 0.5], ["Ru", "8l", 0, 0.2386, 0.1678]], "relaxed_in": "r²SCAN", "starting_structure": "a calculated one from the Alexandria database"}, "values": {"sites": {"Ru1": {"isomer_shift_mm_per_s": -0.06, "quadrupole_coupling_mm_per_s": 0.25, "Vzz_1e21_V_per_m2": 3.19, "asymmetry": 0.65, "Vzz_axis": "along c"}, "Ru2": {"isomer_shift_mm_per_s": -0.05, "quadrupole_coupling_mm_per_s": 0.27, "Vzz_1e21_V_per_m2": 3.52, "asymmetry": 0.7, "Vzz_axis": "at 25° to its shortest bond (to Ta)"}}, "mean_isomer_shift_mm_per_s": -0.06}, "ground_state": {"method": "r²SCAN", "program": "dft", "energy_above_hull_meV_per_atom": 45, "magnetic_order": "none"}, "notes_on_the_results": {"notes": ["By Löwdin's projections, Ru1's d orbitals hold 7.39 electrons, and dxy + dx²−y² − (dxz + dyz)/2 − dz² is +0.08, with z along the axis of Vzz; Ru2's d orbitals hold 7.35 electrons, and dxy + dx²−y² − (dxz + dyz)/2 − dz² is −0.01, with z along the axis of Vzz. These counts move charge from anions to cations, so they compare only between sites with like neighbours, and to about 0.03 electron. A positive imbalance makes Vzz more positive, but uneven p orbitals, which aren't counted, often outweigh it."]}, "run_times": {"this_property": ["r²SCAN single point with electric field gradients (12 atoms, 1,080 k-points): 25 s on 16 vCPUs (AMD EPYC).", "r²SCAN single point with electric field gradients (12 atoms, 480 k-points): 42 s on 4 vCPUs (AMD EPYC).", "r²SCAN single point (12 atoms, 480 k-points): 53 s on 4 vCPUs (AMD EPYC).", "Together these used 13 vCPU-minutes."]}}